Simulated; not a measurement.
{"fragment": "HN(CH3)2", "formula": "C2H7N", "face": "Ru(10-11)", "about": "Part of a network of reactions for the thermal atomic layer deposition of Ru on itself. The slab was cut from the crystal at rev-vdW-DF2's lattice (a = 2.711, c = 4.276 Å), and is 6.5 Å thick, with its lowest 50% of atoms held. In rev-vdW-DF2 its surface energy is 10% above that of the lowest face that was tried, (0001). In rev-vdW-DF2's tests of this slab with Cl, CO and an adatom, a finer k-mesh than the energies' moved an energy of adsorption by up to 0.02 eV (1.0%), a wider cell (where the site was the same) by 0.008 eV (0.4%), and more held layers by 0.09 eV (4.8%), where the percentages are of those energies' mean size.", "method": "Plane-wave PAW DFT. rev-vdW-DF2 made the structures and vibrations, from starts that learned potentials proposed, and r²SCAN+rVV10, optB88-vdW and RPBE are single points on those structures. optB88-vdW is close kin to rev-vdW-DF2, so their agreement shows little, and RPBE has no dispersion, so it binds large fragments too weakly. A star marks what is adsorbed. Each fragment is alone in its cell on a clean face, where a film that grows is crowded and rough. Energies are electronic, with no zero-point energy unless they say so. The slab is Ru56, with its lowest 28 atoms held, in a cell of 0.93 nm² by 22.5 Å, with a dipole correction. Its k-mesh is 2×2 shifted for structures and 3×3 for energies, which are extrapolated from a Gaussian smearing of 0.2 eV. Each energy had a search for lower electronic states. rev-vdW-DF2's also tested for a magnet, and the other methods have spin only where it found one. Free molecules and solids were relaxed in rev-vdW-DF2 too, in cells and meshes of their own, and each method has one cutoff for them and the slab. Atoms count as bonded within 1.22 times the sum of their covalent radii plus 0.1 Å, and hollows of different stacking aren't told apart. Wavenumbers are with the slab held still, so by the reduced mass the stretch of a bond to one of its atoms is too low, by up to about half where that atom is much the lighter.", "search": "The learned potential PET-MAD relaxed 112 starts, which were made by docking it at random sites. It then tried 64 changes to the lowest. Another learned potential relaxed 144 more starts. DFT relaxed 4 of the proposed structures.", "known_errors": ["Against 9 binding energies of H, O and small molecules on Ru, Rh and Ir, derived from measurements, the mean absolute error was 0.33 eV (29% of the mean size) in rev-vdW-DF2, 0.49 (43%) in r²SCAN+rVV10, 0.33 (29%) in optB88-vdW and 0.29 (25%) in RPBE. In rev-vdW-DF2, all of them were too strong. RPBE's error is mostly that of NH₃ and two alkanes, which it binds too weakly or not at all. In rev-vdW-DF2, 7 differences between them of over 0.2 eV (0.61 on average) were 25% off, and 100% had the right sign. So rev-vdW-DF2 missed our pass mark (0.2 eV and 25%, with differences under 50% off and 85% right in sign). Trends between faces are barely tested. No measured case had a halogen, a precursor or a large ligand, or was on Mo or a compound.", "A random 75 early fragments were searched again, about three times as hard and from another seed. In rev-vdW-DF2 that found a state over 0.1 eV lower (3% of a mean formation energy) in 6 of them, by at most 0.8 eV. The larger ones among them had had about 50 to 65 starts on PET-MAD, where later ones have 112."], "adsorption_energy_eV": {"reaction": "HN(CH3)2(g) → HN(CH3)2*", "rev-vdW-DF2": -1.5, "r²SCAN+rVV10": -1.69, "optB88-vdW": -1.54, "RPBE": -0.6, "range": "1.09 eV, 82% of their mean size (0.19 eV without RPBE)", "signs": "agree"}, "formation_energy_eV": {"reaction": "2 CH4(g) + NH3(g) → HN(CH3)2* + 2 H2(g)", "rev-vdW-DF2": 0.39, "r²SCAN+rVV10": 0.43, "optB88-vdW": 0.34, "RPBE": 1.59, "range": "1.25 eV, 182% of their mean size (0.09 eV without RPBE)", "signs": "agree"}, "desorption": {"about": "Whole, by detailed balance with an ideal gas, assuming that every collision sticks with no barrier, on 15 sites a nm². It may react sooner. The adsorbate's atoms vibrate harmonically on a rigid slab, with imaginary modes and those under 50 cm⁻¹ raised to that, which understates the entropy of what is loosely bound.", "°C": [200, 300, 400], "rev-vdW-DF2_zero_point_change_on_adsorbing_eV": 0.06, "free_energy_of_adsorption_at_10_Pa_eV": {"rev-vdW-DF2": [-0.23, 0.02, 0.27], "r²SCAN+rVV10": [-0.41, -0.16, 0.09], "optB88-vdW": [-0.26, -0.01, 0.23], "RPBE": [0.68, 0.93, 1.17]}, "log10_rate_constant_per_s": {"rev-vdW-DF2": [1.7, 4.2, 6.0], "r²SCAN+rVV10": [-0.3, 2.7, 4.7], "optB88-vdW": [1.3, 3.9, 5.8], "RPBE": [11.3, 12.2, 12.8], "range": [11.6, 9.5, 8.1], "range_without_RPBE": [2.0, 1.5, 1.3]}}, "in_rev-vdW-DF2": {"bonded": "N to 1 Ru", "bonds_to_the_slab_Å": {"N5–Ru(s)": [2.21]}, "own_bonds_Å": {"C1–N5": 1.48, "N5–C7": 1.48}, "bader_charge_e": 0.11, "bader_charges_e": {"C1": 0.3, "N5": -0.96, "C7": 0.29}, "work_function_eV": {"clean": 5.2, "with_it": 4.04}, "d_band_centre_of_the_bonded_atoms_when_clean_eV": -1.37, "largest_move_of_a_slab_atom_Å": 0.1, "wavenumbers_cm-1": "42 55 68 192 220 263 273 362 433 869 958 986 1029 1101 1164 1215 1373 1390 1397 1411 1431 1434 1439 2886 2892 2948 2952 3020 3021 3308", "poses_and_their_eV_above_it_on_the_structures_mesh": [["N to 1 Ru", 0.0], ["N to 1 Ru", 0.02]], "structure_Å": "C1 0.00 0.00 2.94; H2 -0.48 0.90 2.52; H3 -0.17 -0.02 4.03; H4 1.08 0.04 2.74; N5 -0.57 -1.20 2.29; H6 -1.59 -1.17 2.41; C7 -0.07 -2.43 2.94; H8 -0.59 -3.31 2.51; H9 1.01 -2.53 2.73; H10 -0.24 -2.40 4.03; Ru(s) -0.48 -1.20 0.08"}, "run_times": ["a search for a fragment's poses with the learned potential PET-MAD (66 atoms): 388 s on 16 vCPUs (AMD EPYC).", "relaxations with a learned potential, and not DFT (66 atoms): 24 s on one shared H100.", "rev-vdW-DF2 relaxation of a slab, 5 runs (56 to 66 atoms): 27 to 198 s each on 16 vCPUs (AMD EPYC).", "rev-vdW-DF2 single point on a slab, with a search for lower electronic states, 3 runs (56 to 66 atoms): 19 to 544 s each on 16 vCPUs (AMD EPYC, Intel Xeon).", "r²SCAN+rVV10 single point on a slab, with a search for lower electronic states, 2 runs (56 to 66 atoms): 134 to 145 s each on 16 vCPUs (AMD EPYC, Intel Xeon).", "optB88-vdW single point on a slab, with a search for lower electronic states, 2 runs (56 to 66 atoms): 36 to 45 s each on 16 vCPUs (AMD EPYC).", "RPBE single point on a slab, with a search for lower electronic states, 2 runs (56 to 66 atoms): 48 to 65 s each on 16 vCPUs (AMD EPYC, Intel Xeon).", "rev-vdW-DF2 force constants of an adsorbate by finite differences in the DFT code, 2 runs (66 atoms): 292 to 371 s each on 16 vCPUs (AMD EPYC)."]}